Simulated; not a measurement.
{"formula": "BaNi3Ge2", "space_group": "C2/m", "property": "relaxed structure and formation energy", "method": {"name": "r²SCAN", "program": "dft", "known_error": "On alloys and other crystals with few anions or none in our tests, it missed measured formation enthalpies by 0.05 eV per atom and volumes by 1.5% on average. Its competing phases and elements may have used any of our builds. Put on one zero, their energies agreed within 0.13 meV per atom in nine of ten, but about one magnetic run in fifty ended in another state."}, "notes": ["A learned potential took the relaxation's first steps, and DFT finished it. No distortion of lower symmetry was looked for, except any that an order of spins or orbitals brings, so the crystal may be unstable against one.", "The hull is built from a list of measured and predicted phases of these elements, in the same method. Most of those were relaxed by a learned potential and then loosely by DFT, which in a few left the potential's cell as it was.", "In our tests the cohesive energies of 22 transition metals missed by 0.4 eV per atom on average, and a compound carries its elements' errors in proportion.", "The states at the Fermi level are averaged over about 0.1 eV.", "A label such as Ni1 counts that element's sites, in the structure's order.", "The formation energy is relative to bcc Ba, ferromagnetic fcc Ni and diamond Ge."], "values": {"formation_energy_eV_per_atom": -0.375, "energy_above_hull_meV_per_atom": 61, "cohesive_energy_eV_per_atom": 4.33, "band_gap_eV": 0.0, "states_at_fermi_level_per_eV_per_atom": 0.61, "unenhanced_sommerfeld_coefficient_mJ_per_K2_per_mol_of_atoms": 1.44, "density_g_per_cm3": 6.98, "volume_Å3_per_atom": 18.18, "magnetic_order": "none", "dimensions_of_bonding": 3, "is_polar": false, "nearest_neighbours_Å": {"Ni–Ge": 2.28, "Ba–Ge": 3.34}, "neighbours": {"Ba": "7 Ge at 3.34 to 3.57 Å, 8 Ni at 3.54 to 3.90 Å and 5 Ba (2 at 3.93, 1 at 4.08 and 2 at 4.22 Å)", "Ni1": "3 Ge (2 at 2.28 and 1 at 2.30 Å), 7 Ni at 2.41 to 2.87 Å and 2 Ba at 3.59 and 3.63 Å [1 more Ge at 3.32 Å]", "Ni2": "4 Ge (1 at 2.37, 1 at 2.39 and 2 at 2.51 Å), 5 Ni (1 at 2.45, 2 at 2.61 and 2 at 2.87 Å) and 3 Ba (2 at 3.54 and 1 at 3.67 Å)", "Ni3": "3 Ge (1 at 2.30 and 2 at 2.45 Å), 6 Ni at 2.45 to 2.70 Å and 2 Ba at 3.77 Å [1 more Ge at 2.81 Å]", "Ge1": "6 Ni at 2.30 to 2.51 Å and 3 Ba (2 at 3.35 and 1 at 3.57 Å) [1 more Ni at 3.32 Å]", "Ge2": "4 Ni (2 at 2.28, 1 at 2.30 and 1 at 2.37 Å) and 4 Ba (2 at 3.34 and 2 at 3.39 Å) [1 more Ni at 2.81 Å]"}, "shortest_distances_of_other_pairs_Å": {"Ge–Ge": 3.63}, "lowest_mixture_of_other_formulas": [{"formula": "BaNi2Ge2", "space_group": "Cmcm", "share_of_atoms": 0.417, "formation_energy_eV_per_atom": -0.522, "structure_is_by_analogy": true}, {"formula": "Ni3Ge", "space_group": "Pm-3m", "share_of_atoms": 0.333, "formation_energy_eV_per_atom": -0.244, "structure_is_from": "the Materials Project"}, {"formula": "BaNiGe", "space_group": "Pnma", "share_of_atoms": 0.25, "formation_energy_eV_per_atom": -0.548}], "energy_above_that_mixture_meV_per_atom": 61}, "structure": {"cell": {"a": 15.202, "b": 3.93, "c": 7.951, "beta": 113.27}, "sites": [["Ba", "4i", 0.1436, 0, 0.0612], ["Ni", "4i", 0.042, 0, 0.3991], ["Ni", "4i", 0.3116, 0, 0.5428], ["Ni", "4i", 0.416, 0, 0.3741], ["Ge", "4i", 0.185, 0, 0.65], ["Ge", "4i", 0.4728, 0, 0.7561]], "relaxed_in": "r²SCAN", "before_relaxation": {"source": "a calculated one from the Alexandria database", "space_group": "C2/m", "cell": {"a": 15.47, "b": 4.009, "c": 7.84, "beta": 113.55}, "sites": [["Ba", "4i", 0.1464, 0, 0.0642], ["Ni", "4i", 0.0382, 0, 0.3912], ["Ni", "4i", 0.3121, 0, 0.5462], ["Ni", "4i", 0.4154, 0, 0.3722], ["Ge", "4i", 0.1832, 0, 0.6454], ["Ge", "4i", 0.4742, 0, 0.7644]]}}, "notes_on_the_results": {"notes": ["Another structure of this formula, one built by analogy with a form of SrNi₃Ge₂, in space group P6_3/mmc, lies 38 meV per atom below the crystal. That structure has a formation energy of −0.414 eV per atom and 17.7 Å³ per atom, and is listed with 12 atoms in its primitive cell. On its own mesh of k-points, that structure's gap is zero in r²SCAN.", "No lower state came from starting with parallel or opposed spins."]}, "run_times": {"relaxation_and_ground_state": ["The learned potential PET-OMat, first guess at the structure, which DFT may not use (12 atoms): 6 s on 4 vCPUs (AMD EPYC).", "r²SCAN single point, 2 runs (12 atoms): 26 s (160 k-points, light settings) and 29 s (48 k-points, spin-polarised) on 4 vCPUs (Intel Xeon).", "r²SCAN single point, 9 runs: from 6 s (12 atoms, 160 k-points, spin-polarised, light settings) to 54 s (24 atoms, 80 k-points, spin-polarised, light settings) on 16 vCPUs, summing to 4.3 min.", "r²SCAN relaxation, 2 runs (12 atoms): 12 s (450 k-points, 4 steps) and 21 s (200 k-points, 6 steps) on 16 vCPUs.", "r²SCAN single point with band energies (12 atoms, 200 k-points, bands at 296 k-points): 15 s on 16 vCPUs (AMD EPYC).", "Together these used 86 vCPU-minutes."]}}